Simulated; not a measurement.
{"formula": "Na4Y3MnS8", "space_group": "R-3m", "property": "magnetic ground state among collinear orders", "method": {"name": "r²SCAN", "program": "dft", "known_error": "On metals of V to Ni other than oxides and halides in our tests, it told rightly whether a magnet has a net moment or is an antiferromagnet in 82 of 96, made strong magnets' net moments 14% too large on average, and gave moments to 13 of 22 that have no magnetic order. Its competing phases and elements may have used any of our builds. Put on one zero, their energies agreed within 0.13 meV per atom in nine of ten, but about one magnetic run in fifty ended in another state."}, "notes": ["The moments are spins alone, and a site's is that within a sphere whose radius is about 0.4 of its atom's shortest bond.", "A label such as S2 counts that element's sites, in the structure's order.", "The polarisation is averaged over about 0.1 eV.", "Without a U, r²SCAN can turn an insulating sulfide or selenide with moments into a metal, as r²SCAN did GaV₄S₈ in our tests, though most such metals had no gap in HSE06 either.", "r²SCAN can give a metal moments that are too large, or that the real one lacks, and can choose the wrong order."], "caution": "Some of these results are doubtful; see the notes after them.", "structure": {"cell": {"a": 7.787, "c": 19.843}, "sites": [["Na", "3a", 0, 0, 0], ["Na", "9e", 0.5, 0, 0], ["Y", "9d", 0.5, 0, 0.5], ["Mn", "3b", 0, 0, 0.5], ["S", "6c", 0, 0, 0.2437], ["S", "18h", 0.1578, 0.8422, 0.5738]], "relaxed_in": "r²SCAN", "starting_structure": "a calculated one from the Alexandria database"}, "values": {"magnetic_order": "ferromagnetic", "kind_of_order_is_decided_in_this_method": true, "net_moment_μB_per_formula_unit": 4.0, "magnetisation_T": 0.13, "site_moments_μB": {"Mn": 4.0, "S2": -0.04}, "spin_polarisation_at_fermi_level_percent": 100, "whole_band_gap_of_the_insulating_spin_eV": 2.35, "list_of_orders": [{"order": "parallel spins", "energy_meV_per_magnetic_atom": 0}, {"order": "spins opposed in none of the Mn–Mn pairs at 7.79 Å and all at 8.00 Å", "energy_meV_per_magnetic_atom": 12.3}, {"order": "spins opposed in 1/3 of the Mn–Mn pairs at 7.79 Å and 1/6 at 8.00 Å", "energy_meV_per_magnetic_atom": 28}, {"order": "spins opposed in 2/3 of the Mn–Mn pairs at 7.79 Å and 1/3 at 8.00 Å", "energy_meV_per_magnetic_atom": 51}]}, "ground_state": {"method": "r²SCAN", "program": "dft", "energy_above_hull_meV_per_atom": 48}, "notes_on_the_results": {"notes": ["By their coarse meshes of k-points, the list's energies can be several meV off.", "This is the lowest state found from seven collinear starts. The list's distances and energies, per Mn, are from rougher runs with fewer k-points, on the structure relaxed from parallel spins. With the full k-points, and relaxed only where that promised a gain, the best other state lies 11.8 meV per Mn higher. The list leaves out further states, from +74 up.", "The Mn ions lie on a symmetry axis and, by a rough count from the net moment, may have their d level partly filled. Uniform strains that split it led to no clearly lower state, but no run started from a Jahn–Teller distortion that alternates from ion to ion. So r²SCAN could have missed a gap that needs such a distortion, or an order of the orbitals or charges.", "It is a half-metal, with its gap in the minority spin."]}}